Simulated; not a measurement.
{"formula": "Sr3Pd6PtB2", "space_group": "R-3m", "property": "relaxed structure and formation energy", "method": {"name": "r²SCAN", "program": "dft", "known_error": "On alloys and other crystals with few anions or none in our tests, it missed measured formation enthalpies by 0.05 eV per atom and volumes by 1.5% on average. Its competing phases and elements may have used any of our builds. Put on one zero, their energies agreed within 0.13 meV per atom in nine of ten, but about one magnetic run in fifty ended in another state."}, "notes": ["A learned potential took the relaxation's first steps, and DFT finished it. No distortion of lower symmetry was looked for, except any that an order of spins or orbitals brings, so the crystal may be unstable against one.", "The values with spin–orbit coupling rest on a further run, with no atom moved. All the others leave it out.", "The hull is built from a list of measured and predicted phases of these elements, in the same method. Most of those were relaxed by a learned potential and then loosely by DFT, which in a few left the potential's cell as it was.", "In our tests the cohesive energies of 22 transition metals missed by 0.4 eV per atom on average, and a compound carries its elements' errors in proportion.", "The states at the Fermi level are averaged over about 0.1 eV.", "A label such as Sr1 counts that element's sites, in the structure's order.", "Our list of phases has no other structure of this formula, so none was compared."], "values": {"formation_energy_eV_per_atom": -0.642, "energy_above_hull_meV_per_atom": 3, "cohesive_energy_eV_per_atom": 4.65, "band_gap_eV": 0.0, "states_at_fermi_level_per_eV_per_atom": 0.19, "unenhanced_sommerfeld_coefficient_mJ_per_K2_per_mol_of_atoms": 0.46, "density_g_per_cm3": 8.83, "volume_Å3_per_atom": 17.52, "magnetic_order": "none", "formation_energy_with_spin_orbit_eV_per_atom": -0.633, "band_gap_with_spin_orbit_eV": 0.0, "states_at_fermi_level_with_spin_orbit_per_eV_per_atom": 0.19, "dimensions_of_bonding": 3, "is_polar": false, "nearest_neighbours_Å": {"Pd–B": 2.15, "Pd–Pt": 2.89, "Sr–Pd": 3.16, "Sr–Pt": 3.27}, "neighbours": {"Sr1": "12 Pd at 3.16 Å, 6 B at 3.23 Å and 2 Sr at 3.37 Å", "Sr2": "3 Pt at 3.27 Å, 9 Pd (3 at 3.34 and 6 at 3.39 Å) and 4 Sr (1 at 3.37 and 3 at 3.38 Å)", "Pd": "2 B at 2.15 and 2.21 Å (96° apart), 5 Pd (2 at 2.76, 2 at 2.83 and 1 at 2.93 Å), 1 Pt at 2.89 Å and 5 Sr (2 at 3.16, 1 at 3.34 and 2 at 3.39 Å)", "Pt": "6 Pd at 2.89 Å and 6 Sr at 3.27 Å [icosahedron]", "B": "6 Pd (3 at 2.15 and 3 at 2.21 Å) and 3 Sr at 3.23 Å"}, "lowest_mixture_of_other_formulas": [{"formula": "Sr2Pd3Pt", "space_group": "R-3m", "share_of_atoms": 0.5, "formation_energy_eV_per_atom": -0.739, "structure_is_by_analogy": true}, {"formula": "SrPd4B", "space_group": "Pnma", "share_of_atoms": 0.357, "formation_energy_eV_per_atom": -0.554, "structure_is_from": "the Materials Project"}, {"formula": "SrB6", "space_group": "Pm-3m", "share_of_atoms": 0.125, "formation_energy_eV_per_atom": -0.527, "structure_is_from": "the Materials Project"}, {"formula": "SrPd2", "space_group": "Fd-3m", "share_of_atoms": 0.018, "formation_energy_eV_per_atom": -0.661, "structure_is_from": "the Materials Project"}], "energy_above_that_mixture_meV_per_atom": 3}, "structure": {"cell": {"a": 5.597, "c": 23.248}, "sites": [["Sr", "3a", 0, 0, 0], ["Sr", "6c", 0, 0, 0.145], ["Pd", "18h", 0.1646, 0.8354, 0.3963], ["Pt", "3b", 0, 0, 0.5], ["B", "6c", 0, 0, 0.3306]], "relaxed_in": "r²SCAN", "before_relaxation": {"source": "a calculated one from the Open Quantum Materials Database", "space_group": "R-3m", "cell": {"a": 5.643, "c": 23.374}, "sites": [["Sr", "3a", 0, 0, 0], ["Sr", "6c", 0, 0, 0.145], ["Pd", "18h", 0.1647, 0.8353, 0.3964], ["Pt", "3b", 0, 0, 0.5], ["B", "6c", 0, 0, 0.3307]]}}, "notes_on_the_results": {"notes": ["The formation energy is relative to fcc Sr (ferromagnetic in r²SCAN, unlike the real metal; the moments lower that metal by about 8 meV per Sr atom), fcc Pd (ferromagnetic in r²SCAN, unlike the real metal; the moments lower that metal by about 10 meV per Pd atom), fcc Pt and α-rhombohedral B.", "No lower state came from starting with parallel spins."]}, "run_times": {"relaxation_and_ground_state": ["The learned potential PET-MAD, first guess at the structure, which DFT may not use (12 atoms): 16 s on 4 vCPUs (AMD EPYC).", "r²SCAN single point, 5 runs (12 atoms): from 10 s (49 k-points, spin-polarised) to 24 s (500 k-points) on 4 vCPUs (AMD EPYC), summing to 80 s.", "r²SCAN relaxation (12 atoms, 196 k-points, 5 steps): 11 s on 16 vCPUs (AMD EPYC).", "r²SCAN single point with band energies (12 atoms, 196 k-points, bands at 150 k-points): 11 s on 16 vCPUs (AMD EPYC).", "r²SCAN single point with density of states (12 atoms, 108 k-points, 864-point k-mesh for the density of states): 10 s on 16 vCPUs (AMD EPYC).", "r²SCAN+SOC single point with density of states (12 atoms, 108 k-points, 864-point k-mesh for the density of states): 27 s on 16 vCPUs (AMD EPYC).", "Together these used 22 vCPU-minutes."]}}